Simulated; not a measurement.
{"fragment": "O", "formula": "O", "covered_by": "Me-amd*, 5 in the cell, or 3.1 a nm²", "abbreviations": {"Me-amd": "N,N'-dimethylacetamidinate, C4H9N2"}, "face": "Ru(0001)", "about": "Part of a network of reactions for the thermal atomic layer deposition of Ru on itself. The slab was cut from the crystal at rev-vdW-DF2's lattice (a = 2.711, c = 4.276 Å), and is 6.4 Å thick, with its lowest 50% of atoms held. In rev-vdW-DF2's tests of this slab with Cl, CO and an adatom, a finer k-mesh than the energies' moved an energy of adsorption by up to 0.01 eV (0.5%), a wider cell (where the site was the same) by 0.01 eV (0.6%), and more held layers by 0.07 eV (3.3%), where the percentages are of those energies' mean size.", "method": "Plane-wave PAW DFT in our DFT code. rev-vdW-DF2 made the structures and vibrations, from starts that learned potentials proposed, and r²SCAN+rVV10, optB88-vdW and RPBE are single points on those structures. optB88-vdW is close kin to rev-vdW-DF2, so their agreement shows little. RPBE has no dispersion, so it binds large fragments too weakly, to the slab and to each other. A star marks what is adsorbed. Energies are electronic, with no zero-point energy unless they say so. PET-MAD ran with D3 dispersion. The slab is Ru100, with its lowest 50 atoms held, in a cell of 1.59 nm² by 25 Å, with a dipole correction. Its k-mesh is 2×2 shifted for structures and 3×3 shifted for energies, which are extrapolated from a Gaussian smearing of 0.2 eV. Each energy had a search for lower electronic states. rev-vdW-DF2's also tested for a magnet, and the other methods have spin only where it found one. In a bond or a structure the slab's atoms are marked (s) and the layer's (l), and z is from the slab's highest atom under the layer alone. Atoms count as bonded within 1.22 times the sum of their covalent radii plus 0.1 Å, and hollows of different stacking aren't told apart. Wavenumbers are with the slab held still, so by the reduced mass the stretch of a bond to one of its atoms is too low, by up to about half where that atom is much the lighter. The layer is held still too, so the stretch of a heavy atom's bond to one of its light atoms can be several times too low. The layer's copies are spectators, and whatever the equation names is added to them. Every structure has that same count, which stay whole on the slab but are arranged anew, and its energy is taken against the layer alone, as its own search arranged it, which needn't be the lowest way. What is added can squeeze the spectators into the rest of a small cell, which can cost more than on a wide face at this coverage. Only a metal atom that is added, bare or in a complex, may bond to spectators, and not if one of its ligands is their like. Any other bond to one counts as another species, and so as another step. Whether such a layer would form, or last at a process's temperature, isn't tested here.", "the_layer_alone_in_rev-vdW-DF2": {"copies_by_their_bonds": {"N to 1 Ru (×2)": 3, "N to 1 Ru; N to 2 Ru": 2}}, "known_errors": ["Against 9 binding energies of H, O and small molecules on Ru, Rh and Ir, derived from measurements, the mean absolute error was 0.33 eV (29% of the mean size) in rev-vdW-DF2, 0.49 (43%) in r²SCAN+rVV10, 0.33 (29%) in optB88-vdW and 0.29 (25%) in RPBE. In rev-vdW-DF2, all of them were too strong. RPBE's error is mostly that of NH₃ and two alkanes, which it binds too weakly or not at all. In rev-vdW-DF2, 7 differences between them of over 0.2 eV (0.61 on average) were 25% off, and 100% had the right sign. So rev-vdW-DF2 missed our pass mark (0.2 eV and 25%, with differences under 50% off and 85% right in sign). Trends between faces are barely tested. No measured case had a halogen, a precursor or a large ligand, or was on Mo or a compound.", "That check is of clean faces. Among spectators only two values were checked, water's binding among O on Ru and CO's barrier to burning among O on Rh (with 0.44 of a layer, against the measured 0.5), and the mean absolute error was 0.18 eV (20% of the mean size) in rev-vdW-DF2, 0.33 (37%) in r²SCAN+rVV10, 0.18 (21%) in optB88-vdW and 0.27 (30%) in RPBE. These are too few for a pass.", "A lower arrangement may exist. A fragment that is no step's reactant has seldom had such a start.", "Of 161 random states and tops on covered faces, a search twice as long from another seed found one lower by over 0.1 eV for 29 (18%), by 1.12 eV at most, and only a higher one for 25. It found one for 1 of the 2 that had none.", "In 14 random cases with no spin in the narrower cells, VASP's r²SCAN+rVV10 gave the saddles' heights over their two ends within 0.008 eV of this program's on average (1.0% of their mean size), and 0.04 eV at worst."], "search": "The learned potential PET-MAD relaxed 73 starts, and then 32 changes to the lowest. Some were set aside, as a spectator broke up (16 starts); it bonded to a spectator (1 start). Another learned potential relaxed the lowest again. DFT relaxed 4 of the proposed structures.", "reaction": "H2O(g) → O* + H2(g)", "its_energy_eV": {"covered": {"rev-vdW-DF2": -0.59, "r²SCAN+rVV10": -0.65, "optB88-vdW": -0.66, "RPBE": -0.01, "range": "0.65 eV, 136% of their mean size (0.07 eV without RPBE)", "signs": "too near zero to tell"}, "clean": {"rev-vdW-DF2": -0.63, "r²SCAN+rVV10": -0.72, "optB88-vdW": -0.68, "RPBE": -0.18}}, "rise_from_the_clean_face_eV": {"rev-vdW-DF2": 0.05, "r²SCAN+rVV10": 0.07, "optB88-vdW": 0.02, "RPBE": 0.18, "range": "0.16 eV, of values near zero (0.05 eV without RPBE)", "signs": "too near zero to tell"}, "in_rev-vdW-DF2": {"bonded": "O to 3 Ru", "bonded_on_the_clean_face": "O to 3 Ru", "bonds_to_the_slab_Å": {"O1–Ru(s)": [2.0, 2.02, 2.05]}, "bader_charge_e": -0.9, "work_function_eV": {"the_layer_alone": 2.63, "with_it": 2.66}, "wavenumbers_cm-1": "359 390 451", "to_the_nearest_spectators_Å": ["O1–C(l) 2.92", "O1–N(l) 3.00", "O1–H(l) 3.33"], "structure_Å": "O1 0.00 0.00 1.17; Ru(s) -1.48 -0.83 0.02; Ru(s) 1.35 -0.83 -0.05; Ru(s) -0.06 1.59 -0.07; C(l) -2.54 0.19 2.60; N(l) 2.38 1.59 2.06; H(l) 1.32 -2.49 2.93"}, "notes": ["Some of the clean face's values are from a cell of another width."], "run_times": ["a search for a fragment's layers with the learned potential PET-MAD (220 atoms): 5,787 s on 16 vCPUs (AMD EPYC).", "anneals by molecular dynamics, and relaxations with a learned potential, and not DFT (175 atoms): 136 s on one shared H100.", "relaxations with a learned potential, and not DFT, 2 runs (175 to 176 atoms): 3 to 4 s each on one shared H100.", "rev-vdW-DF2 relaxation of a slab in our DFT code, 8 runs (175 to 176 atoms): 212 to 1,316 s each on 16 vCPUs (AMD EPYC, Intel Xeon).", "rev-vdW-DF2 single point on a slab in our DFT code, with a search for lower electronic states, 3 runs (175 to 176 atoms): 58 to 2,644 s each on 16 vCPUs (AMD EPYC, Intel Xeon).", "a search for a fragment's poses with the learned potential PET-MAD (101 atoms): 40 s on 16 vCPUs (AMD EPYC).", "a search for a fragment's poses among spectators with the learned potential PET-MAD (176 atoms): 1,260 s on 16 vCPUs (AMD EPYC).", "r²SCAN+rVV10 single point on a slab in our DFT code, with a search for lower electronic states, 2 runs (175 to 176 atoms): 311 to 475 s each on 16 vCPUs (AMD EPYC).", "optB88-vdW single point on a slab in our DFT code, with a search for lower electronic states, 2 runs (175 to 176 atoms): 117 to 127 s each on 16 vCPUs (AMD EPYC).", "RPBE single point on a slab in our DFT code, with a search for lower electronic states, 2 runs (175 to 176 atoms): 81 to 86 s each on 16 vCPUs (AMD EPYC).", "rev-vdW-DF2 force constants of an adsorbate by finite differences in our DFT code (176 atoms): 212 s on 16 vCPUs (AMD EPYC)."]}